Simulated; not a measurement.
{"formula": "La2Cu2O2TeSe", "space_group": "P4mm", "property": "elastic stiffness", "method": {"name": "r²SCAN, from the stresses under small strains with the atoms relaxed, at 0 K", "program": "dft", "known_error": "In our tests of r²SCAN on semiconductors and insulators without moments, the bulk modulus was typically 6% from the measured one (167 crystals), and the shear modulus 4%, mostly too high (57)."}, "notes": ["The values leave out spin–orbit coupling.", "The remaining notes are on the crystal's structure and ground state.", "r²SCAN binds monovalent Cu in oxides too weakly against divalent Cu and the metal, by about 0.1 eV for each Cu atom in our test against measurement. So it makes Cu₂O unstable against CuO and Cu, though the real one is stable.", "r²SCAN puts Cu's and Ag's filled d levels too high, so such a compound's gap is typically 0.6 to 1.1 eV too narrow, and can close.", "With spin–orbit coupling a gap in r²SCAN is usually too narrow, so it needn't be nearer the real one than the gap without."], "caution": "Some of these results are doubtful; see the notes after them.", "structure": {"cell": {"a": 4.117, "c": 9.111}, "sites": [["La", "1a", 0, 0, 0], ["La", "1b", 0.5, 0.5, 0.2658], ["Cu", "2c", 0.5, 0, 0.6597], ["O", "2c", 0.5, 0, 0.134], ["Te", "1a", 0, 0, 0.4768], ["Se", "1b", 0.5, 0.5, 0.8172]], "relaxed_in": "r²SCAN", "starting_structure": "a calculated one from the Open Quantum Materials Database"}, "values": {"bulk_modulus_GPa": null, "shear_modulus_GPa": null, "young_modulus_GPa": null, "poisson_ratio": null, "elastically_stable": null, "elastic_constants_GPa": null, "density_g_per_cm3": 6.92}, "ground_state": {"method": "r²SCAN", "program": "dft", "energy_above_hull_meV_per_atom": 9, "magnetic_order": "none"}, "notes_on_the_results": {"notes": ["Two cells with opposite strains lie on average 0.08 meV per atom lower than they would if their stress were linear in the strain, so the stresses give no reliable elastic constants. That happens where the structure is a shallow saddle at 0 K, so that a small strain of either sign tips its atoms off their places.", "A linear fit to the stresses all the same gives, in GPa, C₁₁ = 161, C₁₂ = 42.8, C₁₃ = 53.7, C₃₃ = 92.6, C₄₄ = 5.3, C₆₆ = 40.0 (atoms relaxed under strains of about 1%, x along a and y in the plane of a and b). Hill's mean of those gives a bulk modulus of 77.3 GPa and a shear modulus of 19.4 GPa. These numbers may be far off, and don't count as results."]}, "run_times": {"this_property": ["r²SCAN relaxation in a fixed cell for the elastic constants, 2 runs (8 atoms, 128 k-points, 6 steps): 25 to 31 s each on 16 vCPUs (AMD EPYC).", "r²SCAN relaxation in a fixed cell for the elastic constants, 3 runs (8 atoms, 128 k-points): from 17 s (2 steps) to 36 s (4 steps) on 4 vCPUs (AMD EPYC), summing to 88 s.", "Together these used 21 vCPU-minutes."]}}